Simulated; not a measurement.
{"formula": "Pb2HgCrO6", "space_group": "P-1", "property": "orbital make-up of the electronic states", "method": {"name": "r²SCAN+rVV10, with Löwdin's projections of the states", "program": "our DFT code", "known_error": "In our tests on 61 crystals, our DFT code and VASP agreed within 0.05 eV on a centre and 1 point on a share nine times in ten, but another choice of orbitals often changes a share by 10 to 60% of itself, and typically moves a centre by 0.1 eV, or by 0.3 for an early metal's d and 0.7 for a metal's p."}, "notes": ["Our DFT code projects the states on free atoms' orbitals, made orthogonal by Löwdin's method, and our own script averages over energy, so counts and shares are approximate.", "A shell's centre is the mean energy of the middle 80% of its filled states, over all its element's atoms, and its marks are the means around their 10% and 90% points. Its count includes its share of the bonds, so a formally empty shell has one too.", "What a shell has below the lowest energy that is counted, as in the 2s bands of N, O and F, is left out, so its count can be short.", "Energies are from the valence-band top, and states are counted down to −12 eV, or −17 for Pb 6s and Hg 5d. A shell may have gaps between its marks, so its centre is a mean and needn't be a level. Weight in a distant band can pull a mark far out, and the centre too.", "The shares of the highest filled and the lowest empty state are means over any states that are degenerate with them. Those within 0.3 eV can differ, since a flatter band nearby can outweigh that state.", "The rest of the states lies in shells that aren't named, such as most elements' outer s, or in no orbital, as between the atoms. Most metals' empty p shells aren't projected on, so their neighbours' counts and shares take in part of that weight.", "These states are calculated without spin–orbit coupling, which would split Hg 5d and Pb 6p.", "The remaining notes are on the crystal's structure and ground state.", "The gap in r²SCAN+rVV10 is typically 20 to 30% too narrow, by our tests."], "values": {"filled_shells": {"Pb 6s": {"electrons_per_atom": 1.8, "centre_eV": -5.34, "lower_mark_eV": -7.6, "upper_mark_eV": -0.6}, "Pb 6p": {"electrons_per_atom": 0.9, "centre_eV": -2.87, "lower_mark_eV": -5.6, "upper_mark_eV": -0.5}, "Hg 5d": {"electrons_per_atom": 9.7, "centre_eV": -5.63, "lower_mark_eV": -6.7, "upper_mark_eV": -3.4}, "Cr 3d": {"electrons_per_atom": 3.9, "centre_eV": -4.48, "lower_mark_eV": -5.5, "upper_mark_eV": -2.8}, "O 2p": {"electrons_per_atom": 4.8, "centre_eV": -2.82, "lower_mark_eV": -5.6, "upper_mark_eV": -1.0}}, "shares_within_0.3_eV_of_the_valence_band_top_percent": {"O 2p": 61, "Pb 6s": 20, "Pb 6p": 12, "Hg 5d": 3, "Cr 3d": 2, "the rest": 2}, "shares_within_0.3_eV_of_the_conduction_band_bottom_percent": {"Cr 3d": 53, "O 2p": 34, "Pb 6p": 7, "the rest": 6}, "shares_of_the_highest_filled_state_percent": {"O 2p": 57, "Pb 6s": 22, "Pb 6p": 13, "Hg 5d": 4, "Cr 3d": 2, "the rest": 1}, "shares_of_the_lowest_empty_state_percent": {"Cr 3d": 54, "O 2p": 29, "Pb 6p": 12, "the rest": 5}}, "structure": {"cell": {"a": 6.474, "b": 7.152, "c": 7.609, "alpha": 91.83, "beta": 92.36, "gamma": 111.58}, "sites": [["Pb", "2i", 0.1787, 0.2487, 0.3932], ["Pb", "2i", 0.221, 0.2453, 0.8657], ["Hg", "2i", 0.3134, 0.7999, 0.3669], ["Cr", "2i", 0.2995, 0.7351, 0.8519], ["O", "2i", 0.0537, 0.8906, 0.3678], ["O", "2i", 0.1622, 0.8898, 0.8701], ["O", "2i", 0.1584, 0.5501, 0.7097], ["O", "2i", 0.326, 0.6379, 0.0395], ["O", "2i", 0.4181, 0.2735, 0.625], ["O", "2i", 0.45, 0.1482, 0.2163]], "relaxed_in": "r²SCAN+rVV10", "starting_structure": "a measured one from the Crystallography Open Database"}, "ground_state": {"method": "r²SCAN+rVV10", "program": "our DFT code", "energy_above_hull_meV_per_atom": 0, "magnetic_order": "none"}, "run_times": {"this_property": ["Our DFT code, r²SCAN+rVV10 single point with density of states (20 atoms, 4×4×4 k-mesh, 648-point k-mesh for the density of states): 65 s on 16 vCPUs (AMD EPYC)."]}}